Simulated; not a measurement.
{"formula": "Cr2NiRu", "space_group": "I4/mmm", "property": "plasma frequency and Fermi velocity", "method": {"name": "r²SCAN", "program": "The DFT code and BoltzTraP2 26.3.1", "known_error": "In our tests on 28 metals, its plasma frequencies missed the measured ones by 13% in the median and were mostly too high, most of all in the magnets Fe and FeSn, at 1.7 and 2.6 times the measured."}, "notes": ["BoltzTraP2 interpolated the bands from 495 irreducible k-points. The sums over the Fermi surface are at 300 K, without spin–orbit coupling. The plasma frequency is Drude's, unscreened. All electrons are taken to have one mean free path λ, which isn't calculated. Correlations that make electrons heavier are left out.", "These are the figures of the magnetic order that is given, and can change much with that order.", "The remaining notes are on the crystal's structure and ground state.", "r²SCAN puts the magnetic metals Cr, Fe and Co too low in energy beside many of their compounds, so one that has been made can seem unstable, most of all where that element is among its competing phases.", "r²SCAN can give a metal moments that are too large, or that the real one lacks, and can choose the wrong order.", "r²SCAN's large moments on Cr made several metals' volumes over 5% too large in our tests."], "values": {"plasma_frequency_eV": 4.42, "rms_fermi_velocity_1e5_m_per_s": 2.97, "resistivity_times_mean_free_path_1e-16_ohm_m2": 8.12, "lowest_plasma_frequency_eV": 3.59, "highest_plasma_frequency_eV": 4.79, "resistivity_times_mean_free_path_along_best_axis_1e-16_ohm_m2": 6.83, "resistivity_times_mean_free_path_along_worst_axis_1e-16_ohm_m2": 13.1}, "structure": {"cell": {"a": 3.716, "c": 7.218}, "sites": [["Cr", "4d", 0, 0.5, 0.25], ["Ni", "2a", 0, 0, 0], ["Ru", "2b", 0, 0, 0.5]], "relaxed_in": "r²SCAN", "starting_structure": "a calculated one from the Alexandria database"}, "ground_state": {"method": "r²SCAN", "program": "dft", "energy_above_hull_meV_per_atom": 83, "magnetic_order": "antiferromagnetic"}, "notes_on_the_results": {"notes": ["The plasma frequency is 4.79 eV in the ab plane and 3.59 along c, with a root mean square of 4.42. On their own k-mesh, these sums have 1.06 states per eV and atom at the Fermi level.", "The resistivity times λ is 6.83 × 10⁻¹⁶ Ω m² in the ab plane and 13.1 along c, with a harmonic mean of 8.12."]}, "run_times": {"this_property": ["r²SCAN single point with band energies, 5 runs (8 atoms, 968 k-points, spin-polarised): from 13 s (bands at 90 k-points) to 37 s (bands at 320 k-points) on 16 vCPUs, summing to 1.8 min.", "BoltzTraP2, band interpolation and Boltzmann transport, 3 runs (8 atoms, 18 bands): from 7 s (90 irreducible k-points) to 9 s (495 irreducible k-points) on 4 vCPUs (Intel Xeon), summing to 23 s.", "Together these used 31 vCPU-minutes."]}}